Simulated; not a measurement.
{"formula": "LaTaO4", "space_group": "C2/c", "property": "phonon spectrum", "method": {"name": "harmonic phonons by finite displacements in r²SCAN", "program": "The DFT code for the forces and phonopy 4.13 for the interpolation, with our own scripts for the force constants and sums", "known_error": "In our tests of r²SCAN on insulators without moments, the highest optical frequency at Γ, without any longitudinal shift, was typically 1.3% from the measured one (91 crystals) and the entropy at 298 K 1.2% (62), with nine in ten within about 6 and 4%, but one soft polar mode was 30% too low."}, "notes": ["The force constants are from frozen waves at 6 distinct wavevectors, on a superlattice that is at least 10 Å across.", "The LO–TO splitting is from Born charges and ε∞ found by perturbation theory with r²SCAN.", "The optical frequencies at Γ are without the shift of the longitudinal modes.", "The sums over the modes are given whether or not the crystal survives to each temperature, and leave out anharmonicity and thermal expansion.", "An instability between the calculated wavevectors could be missed, as could a weak one to a uniform strain.", "The Debye temperature is that of a Debye spectrum with the same mean frequency, and can lie far from the usual one, which rests on the sound waves.", "The dispersion's lines are in the reciprocal axes of the conventional cell, and run from Γ up to the wave that doubles the primitive cell. A point with * is interpolated, which is least sure for the lowest branches, and can make a real mode imaginary. At ζ = 0 the longitudinal modes have their shift for that direction.", "Wavevectors q are in the reciprocal axes of the conventional cell. After ≡ comes the shortest equivalent one.", "The values leave out spin–orbit coupling.", "The remaining notes are on the crystal's structure and ground state.", "In a wide-gap oxide of Ti, V, Nb, Ta, Mo or W, the gap in r²SCAN is typically 0 to 15% below the measured edge of absorption, by our tests."], "structure": {"cell": {"a": 7.251, "b": 11.479, "c": 5.153, "beta": 129.34}, "sites": [["La", "4e", 0, 0.1328, 0.25], ["Ta", "4e", 0, 0.5969, 0.25], ["O", "8f", 0.1483, 0.2967, 0.6623], ["O", "8f", 0.2299, 0.4683, 0.196]], "relaxed_in": "r²SCAN", "starting_structure": "a calculated one from the Alexandria database"}, "values": {"has_imaginary_modes": false, "highest_frequency_cm-1": 820, "optical_frequencies_at_gamma_cm-1": [99, 101, 125, 128, 135, 156, 164, 168, 178, 181, 199, 217, 247, 259, 284, 310, 316, 326, 335, 363, 396, 410, 413, 447, 512, 542, 617, 620, 634, 637, 657, 790, 803], "highest_longitudinal_frequency_at_gamma_cm-1": 820, "frequencies_at_zone_boundary_cm-1": {"q = (1, 0, 0) ≡ (0, 1, 0)": [62, 72, 76, 90, 95, 120, 123, 130, 134, 145, 157, 177, 183, 219, 220, 241, 253, 278, 302, 325, 355, 381, 392, 401, 417, 418, 461, 489, 544, 623, 638, 653, 675, 692, 806, 818], "q = (1/2, 1/2, 0)": [65, 75, 96, 104, 109, 126, 129, 139, 141, 172, 173, 176, 189, 214, 215, 241, 263, 291, 291, 318, 347, 355, 382, 408, 418, 428, 447, 464, 606, 606, 619, 619, 687, 734, 798, 806], "q = (1/2, 1/2, 1/2)": [71, 88, 91, 106, 116, 122, 141, 148, 149, 158, 168, 168, 220, 223, 235, 261, 287, 303, 303, 327, 347, 350, 359, 403, 428, 433, 444, 455, 582, 592, 626, 633, 653, 768, 791, 812], "q = (0, 0, 1/2)": [74, 74, 97, 97, 118, 118, 122, 122, 169, 169, 186, 186, 221, 221, 272, 272, 290, 290, 307, 307, 347, 347, 356, 356, 432, 432, 453, 453, 588, 588, 634, 634, 702, 702, 796, 796], "q = (1, 0, 1/2)": [77, 77, 91, 91, 109, 109, 120, 120, 171, 171, 194, 194, 216, 216, 228, 228, 299, 299, 321, 321, 340, 340, 388, 388, 435, 435, 452, 452, 588, 588, 624, 624, 704, 704, 799, 799]}, "dispersion_cm-1": {"(ζ, 0, 0)": {"ζ = 0": [0, 0, 0, 99, 101, 125, 132, 135, 158, 168, 178, 181, 192, 217, 218, 247, 259, 284, 310, 326, 335, 356, 374, 396, 410, 413, 447, 512, 593, 617, 620, 637, 657, 752, 790, 803], "ζ = 1/2*": [69, 69, 97, 101, 117, 118, 134, 137, 145, 164, 171, 177, 194, 213, 234, 236, 240, 288, 300, 323, 332, 381, 387, 396, 408, 430, 446, 464, 604, 611, 612, 624, 695, 728, 798, 804], "ζ = 1": [62, 72, 76, 90, 95, 120, 123, 130, 134, 145, 157, 177, 183, 219, 220, 241, 253, 278, 302, 325, 355, 381, 392, 401, 417, 418, 461, 489, 544, 623, 638, 653, 675, 692, 806, 818]}, "(0, ζ, 0)": {"ζ = 0": [0, 0, 0, 99, 101, 125, 128, 145, 156, 164, 168, 178, 181, 199, 217, 257, 284, 309, 310, 316, 326, 335, 363, 396, 413, 447, 467, 516, 542, 620, 634, 637, 657, 717, 803, 820], "ζ = 1/2*": [37, 43, 65, 91, 104, 114, 125, 138, 141, 154, 172, 174, 182, 211, 217, 251, 268, 291, 302, 320, 346, 362, 373, 394, 415, 439, 464, 503, 543, 621, 635, 652, 657, 708, 804, 820], "ζ = 1": [62, 72, 76, 90, 95, 120, 123, 130, 134, 145, 157, 177, 183, 219, 220, 241, 253, 278, 302, 325, 355, 381, 392, 401, 417, 418, 461, 489, 544, 623, 638, 653, 675, 692, 806, 818]}, "(0, 0, ζ)": {"ζ = 0": [0, 0, 0, 99, 101, 125, 135, 146, 163, 168, 178, 181, 198, 206, 217, 247, 259, 284, 310, 321, 326, 335, 389, 396, 410, 413, 447, 512, 617, 620, 627, 637, 657, 750, 790, 803], "ζ = 1/4*": [47, 60, 97, 100, 117, 125, 134, 140, 153, 161, 186, 187, 204, 228, 237, 242, 264, 293, 309, 319, 329, 330, 379, 386, 412, 433, 443, 477, 599, 615, 632, 633, 667, 739, 796, 798], "ζ = 1/2": [74, 74, 97, 97, 118, 118, 122, 122, 169, 169, 186, 186, 221, 221, 272, 272, 290, 290, 307, 307, 347, 347, 356, 356, 432, 432, 453, 453, 588, 588, 634, 634, 702, 702, 796, 796]}}, "density_of_states": {"bin_width_cm-1": 50, "percent_of_modes": [1, 9, 14, 11, 9, 7, 8, 7, 9, 3, 0, 3, 8, 3, 2, 3, 3]}, "mean_frequency_cm-1": 341, "mean_frequency_by_element_cm-1": {"La": 141, "Ta": 181, "O": 431}, "debye_temperature_of_the_mean_frequency_K": 654, "widest_gap_cm-1": 26, "branch_groups": [{"branches": 28, "range_cm-1": [0, 516], "kinetic_energy_percent": {"O": 59, "La": 21, "Ta": 20}}, {"branches": 8, "range_cm-1": [542, 820], "kinetic_energy_percent": {"O": 94}}], "zero_point_energy_meV_per_atom": 63.4, "vibrational_free_energy_meV_per_atom": {"50 K": 63, "100 K": 61, "200 K": 51, "298 K": 32, "600 K": -61, "1000 K": -240}, "vibrational_entropy_J_per_K_mol_atoms": {"50 K": 1.7, "100 K": 5.9, "200 K": 14.5, "298 K": 21.5, "600 K": 36.6, "1000 K": 48.8}, "isochoric_heat_capacity_J_per_K_mol_atoms": {"50 K": 3.6, "100 K": 9.0, "200 K": 15.8, "298 K": 19.4, "600 K": 23.2, "1000 K": 24.3}, "isochoric_specific_heat_at_298_K_J_per_g_K": 0.303, "mean_on_site_force_constant_N_per_m": {"La": 198, "Ta": 612, "O": 211}, "rms_displacement_along_one_axis_at_298_K_Å": {"La": 0.068, "Ta": 0.063, "O": 0.085}, "rms_displacement_along_one_axis_at_0_K_Å": {"La": 0.032, "Ta": 0.028, "O": 0.057}, "rms_displacement_by_axis_at_298_K_Å": {"La": {"a": 0.068, "b": 0.068, "c": 0.072}, "Ta": {"a": 0.063, "b": 0.068, "c": 0.058}, "O": {"a": 0.086, "b": 0.083, "c": 0.086}}}, "measured": ["Measured on LaTaO4 (P21/c): highest zone-centre phonon 832 cm⁻¹ (polycrystal, 97.5% dense, infrared reflectivity fit)."], "ground_state": {"method": "r²SCAN", "program": "dft", "energy_above_hull_meV_per_atom": 0, "magnetic_order": "none"}, "notes_on_the_results": {"notes": ["The zone's boundary is listed only where a wave doubles the cell. The softest mode there has 51% of its kinetic energy on Ta and 41% on La, and moves the atoms mostly along a."]}, "run_times": {"this_property": ["r²SCAN single point, 85 runs: from 14 s (12 atoms, 64 k-points) to 40 s (24 atoms, 32 k-points) on 4 vCPUs (AMD EPYC), summing to 42 min.", "r²SCAN DFPT permittivity and Born charges with their ground state (12 atoms, 60 k-points, further k-points of its own for the field's response): 10 s on 16 vCPUs (AMD EPYC).", "phonopy, phonon spectrum and thermal properties from given force constants (12 atoms): 15 s on 4 vCPUs (Intel Xeon).", "phonopy, phonon density of states from given force constants (12 atoms): 9 s on 4 vCPUs (Intel Xeon).", "phonopy, phonon dispersion from given force constants (12 atoms): 3 s on 4 vCPUs (Intel Xeon).", "Together these used 2.9 vCPU-hours."]}}